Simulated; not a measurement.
{"formula": "PbBrCl", "space_group": "R-3m", "property": "effective masses", "method": {"name": "r²SCAN+rVV10 without spin–orbit coupling or phonons, as the bare bands' conductivity masses, averaged over each edge's carriers at 300 K", "program": "The DFT code and BoltzTraP2 26.3.1", "known_error": "Without spin–orbit coupling, masses in compounds of Tl, Pb, Bi, Po or At can be far off, and in our tests on two lead chalcogenides were about four times the measured ones or more."}, "notes": ["A carrier's mass is the harmonic mean over directions.", "The distance to the next band is the least at one k-point, among the states within 0.1 eV of the edge.", "Spin–orbit coupling on its heavy atoms can change the masses markedly.", "Coordinates of k are in the reciprocal axes of the conventional cell.", "The remaining notes are on the crystal's structure and ground state.", "Without spin–orbit coupling, the gap in r²SCAN+rVV10 of a halide of Tl or Pb is typically about 10% too narrow.", "With spin–orbit coupling a gap in r²SCAN+rVV10 is usually too narrow, so it needn't be nearer the real one than the gap without."], "caution": "The crystal's structure or ground state is in some doubt; see the notes after the results.", "structure": {"cell": {"a": 4.395, "c": 35.242}, "sites": [["Pb", "3a", 0, 0, 0], ["Pb", "3b", 0, 0, 0.5], ["Br", "6c", 0, 0, 0.214], ["Cl", "6c", 0, 0, 0.3741]], "relaxed_in": "r²SCAN+rVV10", "starting_structure": "a calculated one from the Open Quantum Materials Database"}, "values": {"electron_mass_mₑ": 0.67, "electron_masses_by_direction_mₑ": {"in the ab plane": 0.46, "along c": 8.7}, "electron_density_of_states_mass_mₑ": 0.9, "effective_density_of_conduction_states_at_300_K_per_cm3": 2.1e+19, "conduction_bottom_at": "Γ", "distance_to_the_next_conduction_band_eV": 0.14, "hole_mass_mₑ": 2.6, "hole_masses_by_direction_mₑ": {"in the ab plane": 1.9, "along c": 11}, "hole_density_of_states_mass_mₑ": 6.3, "effective_density_of_valence_states_at_300_K_per_cm3": 4e+20, "valence_top_at": "near k = (0.31, 0.33, 1.17)", "distance_to_the_next_valence_band_eV": 0.26}, "ground_state": {"method": "r²SCAN+rVV10", "program": "dft", "energy_above_hull_meV_per_atom": 86, "magnetic_order": "none"}, "notes_on_the_results": {"notes": ["The remaining notes are on the crystal's structure and ground state.", "The crystal lies 86 meV per atom above another structure of this formula, one from the Materials Project in space group Pnma."]}, "run_times": {"this_property": ["r²SCAN+rVV10 single point with band energies, 3 runs (6 atoms, 64 k-points): from 5 s (bands at 1 k-point) to 7 s (bands at 56 k-points) on 4 vCPUs (Intel Xeon), summing to 19 s.", "r²SCAN+rVV10 single point with band energies, 3 runs (6 atoms, 64 k-points): from 6 s (bands at 233 k-points) to 10 s (bands at 320 k-points) on 16 vCPUs (Intel Xeon), summing to 25 s.", "BoltzTraP2, band interpolation and Boltzmann transport (6 atoms, 4 bands, 291 irreducible k-points): 4 s on 4 vCPUs (AMD EPYC).", "Together these used 8.2 vCPU-minutes."]}}